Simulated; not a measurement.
{"material": "Pd₂₀Sb₇", "family": "compounds of solder joints and wire bonds", "design": {"compound": "Pd20Sb7", "pad": "Pd", "solder": "Sb"}, "formula": "Pd20Sb7", "started_from": "a measured structure of the plain compound (Wopersnow and Schubert, Journal of the Less Common Metals, 1977; Crystallography Open Database 9012386)", "space_group_of_that_start": "R-3", "method": "r²SCAN, at 0 K, with the cell and atoms relaxed and without spin–orbit coupling", "check_against_measurements": {"summary": "For plain compounds the change of volume passed its check against diffraction, where differences between two missed by 1.6 percentage points (root mean square, 106 crystals), or 2.1 for those of Fe and Co (19). Differences in the heat missed calorimetry's by 11 kJ for each mole of atoms on 44 crystals, and by 9 on 8 of Fe and Co. Young's modulus was compared with measurements on 15, one of them calculated in another structure, while Fe₃Al, tried later, gave no value. The energy above rivals is unchecked.", "properties": {"change of volume": {"bar": "met", "least_change_taken_as_resolved": "2.2 percentage points"}, "heat of reaction": {"bar": "missed, with an error in a change of 11 kJ for each mole of atoms, against a bar of 8 and 27 for predicting no change", "least_change_taken_as_resolved": "11.1 kJ/mol of atoms"}, "Young's modulus": {"bar": "missed, with an error in a ratio of a factor of 1.33, against a bar of 1.22 and 1.58 for predicting no change", "least_change_taken_as_resolved": "34%"}}}, "warnings": "The compound is in the lowest of the ordered structures that were tried, which isn't always the one that is known, and it may form only when hot or under pressure. Most measured compounds of Cu, Ni, Fe and Co give out more heat than is calculated, so a positive heat needn't mean that one doesn't form. The rivals are the elements and a list of binary compounds, calculated in the same way, with no solid solutions or ternary compounds. Phonons aren't tested.", "volume_change_on_forming_from_the_solid_elements_percent": -13.79, "heat_of_formation_kJ_per_mole_of_atoms": -43.29, "energy_above_its_rivals_kJ_per_mole_of_atoms": -1.05, "rivals_lowest_mixture_by_shares_of_the_atoms": {"Pd": 0.049, "Pd8Sb3": 0.951}, "largest_move_of_an_atom_on_relaxing_angstrom": 0.04, "largest_strain_of_the_cells_shape_percent": 0.0, "passes_the_test_of_stability": true, "test_of_stability": "On relaxing, no atom moves by over 0.6 Å and the cell's shape strains by at most 12%. The crystal also lies at most 5 kJ for each mole of atoms above its rivals, or, if the compound without additives already lies above its own rivals, at most 5 kJ more than that.", "volume_cubic_angstrom_per_atom": 16.593, "density_g_per_cm3": 11.048, "structure_before_relaxing": {"cell_angstrom": [[5.867, 3.3873, 3.6737], [-5.867, 3.3873, 3.6737], [0.0, -6.7746, 3.6737]], "symbols": ["Pd", "Pd", "Pd", "Pd", "Pd", "Pd", "Pd", "Pd", "Pd", "Pd", "Pd", "Pd", "Pd", "Pd", "Pd", "Pd", "Pd", "Pd", "Pd", "Pd", "Sb", "Sb", "Sb", "Sb", "Sb", "Sb", "Sb"], "fractional_positions": [[0.3774, 0.3774, 0.3774], [0.6226, 0.6226, 0.6226], [0.4769, 0.6614, 0.206], [0.5231, 0.3386, 0.794], [0.206, 0.4769, 0.6614], [0.794, 0.5231, 0.3386], [0.6614, 0.206, 0.4769], [0.3386, 0.794, 0.5231], [0.2242, 0.3386, 0.0015], [0.7758, 0.6614, 0.9985], [0.0015, 0.2242, 0.3386], [0.9985, 0.7758, 0.6614], [0.3386, 0.0015, 0.2242], [0.6614, 0.9985, 0.7758], [0.988, 0.1438, 0.6873], [0.012, 0.8562, 0.3127], [0.6873, 0.988, 0.1438], [0.3127, 0.012, 0.8562], [0.1438, 0.6873, 0.988], [0.8562, 0.3127, 0.012], [-0.0, 0.0, -0.0], [0.7235, 0.8766, 0.4543], [0.2765, 0.1234, 0.5457], [0.4543, 0.7235, 0.8766], [0.5457, 0.2765, 0.1234], [0.8766, 0.4543, 0.7235], [0.1234, 0.5457, 0.2765]]}, "structure_after_relaxing": {"cell_angstrom": [[5.9107, 3.4125, 3.7019], [-5.9107, 3.4125, 3.7019], [0.0, -6.8251, 3.7019]], "symbols": ["Pd", "Pd", "Pd", "Pd", "Pd", "Pd", "Pd", "Pd", "Pd", "Pd", "Pd", "Pd", "Pd", "Pd", "Pd", "Pd", "Pd", "Pd", "Pd", "Pd", "Sb", "Sb", "Sb", "Sb", "Sb", "Sb", "Sb"], "fractional_positions": [[0.37751, 0.37751, 0.37751], [0.62249, 0.62249, 0.62249], [0.47506, 0.66606, 0.20859], [0.52494, 0.33394, 0.79141], [0.20859, 0.47506, 0.66606], [0.79141, 0.52494, 0.33394], [0.66606, 0.20859, 0.47506], [0.33394, 0.79141, 0.52494], [0.22606, 0.34148, 0.00123], [0.77394, 0.65852, 0.99877], [0.00123, 0.22606, 0.34148], [0.99877, 0.77394, 0.65852], [0.34148, 0.00123, 0.22606], [0.65852, 0.99877, 0.77394], [0.98764, 0.14382, 0.69037], [0.01236, 0.85618, 0.30963], [0.69037, 0.98764, 0.14382], [0.30963, 0.01236, 0.85618], [0.14382, 0.69037, 0.98764], [0.85618, 0.30963, 0.01236], [-0.0, 0.0, 0.0], [0.72564, 0.87745, 0.45489], [0.27436, 0.12255, 0.54511], [0.45489, 0.72564, 0.87745], [0.54511, 0.27436, 0.12255], [0.87745, 0.45489, 0.72564], [0.12255, 0.54511, 0.27436]]}, "hill_moduli_GPa": {"young": 85.3, "bulk": 151.9, "shear": 30.3}, "elastic_constants_in_the_relaxed_structures_axes_GPa": [[200.2, 144.1, 117.4, 1.3, 4.1, -0.0], [144.1, 200.2, 117.4, -1.3, -4.1, -0.0], [117.4, 117.4, 210.3, 0.0, 0.0, -0.0], [1.3, -1.3, 0.0, 26.2, -0.0, -4.1], [4.1, -4.1, 0.0, -0.0, 26.2, 1.3], [-0.0, -0.0, -0.0, -4.1, 1.3, 28.1]], "elasticity": "Voigt order xx, yy, zz, yz, xz, xy, with engineering shears, from stresses under strains of about 1% with the atoms relaxed. The moduli are Hill's means for random grains.", "run_times": ["r²SCAN relaxation of the cell, 2 runs (27 atoms): 139 to 190 s each on 16 vCPUs (AMD EPYC).", "r²SCAN relaxation in a strained cell, 4 runs (27 atoms): 339 to 376 s each on 60 vCPUs (AMD EPYC).", "r²SCAN relaxation in a strained cell, 2 runs (27 atoms): 256 to 284 s each on 16 vCPUs (AMD EPYC).", "r²SCAN bands in the DFT code (27 atoms): 32 s on 16 vCPUs (AMD EPYC)."]}